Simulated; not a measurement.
{"formula": "CrCoAl12", "space_group": "Amm2", "property": "altermagnetism and spin splitting", "method": {"name": "r²SCAN", "program": "dft", "known_error": "Its classing of a given order agreed with a second analysis for all 137 antiferromagnets in our tests, so it is as sure as the calculated order and structure."}, "notes": ["In the calculated order, spins are opposed in half of the Cr–Cr pairs at 4.94 Å and in all at 6.45 Å. The real crystal's pattern can be another.", "The remaining notes are on the crystal's structure and ground state.", "r²SCAN puts the magnetic metals Cr, Fe and Co too low in energy beside many of their compounds, so one that has been made can seem unstable, most of all where that element is among its competing phases."], "caution": "The crystal's structure or ground state is in some doubt; see the notes after the results.", "values": {"is_altermagnet": false, "largest_spin_moment_within_a_sphere_μB": 0.44}, "structure": {"cell": {"a": 8.711, "b": 7.475, "c": 6.448}, "sites": [["Cr", "2a", 0, 0, 0], ["Co", "2b", 0.5, 0, 0.0729], ["Al", "4c", 0.1505, 0, 0.6779], ["Al", "4c", 0.3479, 0, 0.3863], ["Al", "4d", 0, 0.1828, 0.3268], ["Al", "4e", 0.5, 0.1831, 0.7435], ["Al", "8f", 0.253, 0.1759, 0.0301]], "relaxed_in": "r²SCAN", "starting_structure": "a calculated one, made by putting other elements into a structure from the Materials Project or the Crystallography Open Database and relaxing it with the learned potential PET-OMat"}, "ground_state": {"method": "r²SCAN", "program": "dft", "energy_above_hull_meV_per_atom": 44, "magnetic_order": "antiferromagnetic", "kind_of_order_is_decided_in_this_method": false}, "notes_on_the_results": {"notes": ["It isn't an altermagnet, since a translation takes one spin's atoms to the other's, which makes the two spins' bands the same at every k-point. None of the orders that were searched is one.", "The remaining notes are on the crystal's structure and ground state.", "The magnetic order is undecided, since the lowest states are too close to rank with confidence. DFT often gives a metal weak moments that the real one lacks, so this one's may not be real."]}}